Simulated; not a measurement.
{"material": "amorphous Ti₀.₇Sc₀.₃O₁.₅₉N₀.₁₈ on monolayer MoS₂", "family": "amorphous insulators on monolayer channels", "design": {"channel": "MoS2", "host": "Ti", "guest": "Sc", "share": 0.3, "nitrogen": 0.1}, "what": "one periodic stack of amorphous Ti₀.₇Sc₀.₃O₁.₅₉N₀.₁₈ and monolayer MoS₂, with two interfaces", "formula": "Mo12Sc13Ti30H8N9O70S24", "method": "A stack is periodic, with one perfect trigonal prismatic sheet of 12 formula units between the two faces of a film of the insulator. The film was melted and quenched alone by the learned potential PET-MAD, with every mass set to 25 u, and four hydrogens on each face, which extra anions balance (two H₂O in an oxide). Restraints kept it within 21 Å, the anions apart, and each hydrogen on an anion near its face. That potential, with D3's dispersion, laid the sheet on the film and set the stack's height. Then r²SCAN+rVV10 relaxed its atoms for up to about eight steps at Γ, and r²SCAN at one other k-point lined up the sheet and the film's middle by the potentials at their atoms. The insulator's edges are medians over 6 cells of the glass alone, which PET-MAD quenched and r²SCAN relaxed. They are from PBE0 with 1/ε∞ of exact exchange, in one snapshot of PET-MAD's zero-point and 300 K vibrations. The sheet is cut from the 2H crystal, as r²SCAN+rVV10 relaxes that. Its edges are the free sheet's in HSE06, each moved as spin–orbit coupling moves r²SCAN's. The code is our DFT code, but for the crystal, the spin–orbit shifts and the glass's ε∞, which are VASP's.", "check_against_measurements": {"summary": "This method failed its check, against 20 barriers for holes by photoemission on MoS₂ and WS₂ of one or more layers. A change of insulator was 1.31 eV off (root mean square), where 0.5 was allowed and predicting no change gives 1.28. The values were 1.0 eV off, and the worst, one each of TiO₂ and ZnO, 2.5 eV. Three changes of channel on silica were 0.95 eV off, against 0.57. Six conduction edges by internal photoemission were from 0.4 eV too low to 1.4 eV too high. These figures are from before hydrogen was tethered to the anions in the melt. The channel's gap, which the barrier for electrons subtracts, is unchecked, as are the density, the permittivity and the bonds.", "properties": {}}, "caveats": ["The barriers rest on the dipoles of the film's faces, which the potential and the assumed amount of hydrogen set, and the standard errors leave that out. The potential feels no long-range field, and nothing keeps a film unpolarised. So a stack's barriers are for the film's middle, between faces whose own can differ by 2 eV. An insulator that is grown on a sheet may meet it quite differently, and its screening of the sheet's gap isn't included.", "A stack has a gap if r²SCAN gives it over 0.3 eV at its one k-point. The others are averaged in, and the mean is unsound if they are the majority.", "By our own rule, a cell is partly crystallised if its cations' strongest Bragg peak is over half a perfect crystal's. Glassy ones have 0.15 to 0.4 of it, and some lie between.", "The hybrid's gaps of these glasses can miss those of real films by about 2 eV either way. Silica's is 9.9 eV against a measured 8.9 (Afanas'ev and Stesmans, 2000).", "The quick quench leaves defects in some films, such as molecules of water, or silicon with under four anions."], "against_photoemission": "This very pair wasn't compared. In the check's TiO₂ on monolayer MoS₂, the barrier for holes is within 0.1 eV of one group's measured value. In the check's TiO₂ on multilayer MoS₂, the barrier for holes is 2.49 eV above one group's measured value. Those two groups' measurements conflict by about 2.5 eV, once the calculated change with thickness is allowed for. Nitrogen moves the valence edge, and this design may miss by another amount.", "this_stack": {"electron_barrier_ev": 0.901, "hole_barrier_ev": 1.111, "r2scan_gap_at_one_k_point_ev": 2.129}, "mean_of_all_stacks": {"electron_barrier_ev": 0.881, "hole_barrier_ev": 1.134, "percent_with_a_gap": 100.0}, "partly_crystallised": false, "strongest_bragg_peak_of_the_cations": 0.302, "closest_pair_across_without_hydrogen": {"atoms": "S–O", "angstrom": 2.89}, "hydrogens_on_no_anion": 0, "oxygens_with_two_or_more_hydrogens": 0, "quench_ps": 15.3, "structure_from_learned_potential": {"lattice_angstrom": [[11.0, 0.0, 0.0], [-5.5, 9.526, 0.0], [0.0, 0.0, 26.003]], "sites_fractional": [["Mo", 0.1705, 0.671, 0.0617], ["S", 0.8387, 0.3391, 0.0023], ["S", 0.8375, 0.3379, 0.1217], ["Mo", 0.3366, 0.004, 0.062], ["S", 0.0041, 0.6715, 0.0024], ["S", 0.0049, 0.6715, 0.1219], ["Mo", 0.1716, 0.1712, 0.0624], ["S", 0.8381, 0.8372, 0.0023], ["S", 0.8377, 0.8387, 0.1218], ["Mo", 0.3384, 0.5043, 0.0622], ["S", 0.0059, 0.1718, 0.0022], ["S", 0.0042, 0.171, 0.1218], ["Mo", 0.5044, 0.8375, 0.0616], ["S", 0.1719, 0.5046, 0.0023], ["S", 0.172, 0.5055, 0.1217], ["Mo", 0.5048, 0.3385, 0.0625], ["S", 0.1698, 0.0045, 0.0029], ["S", 0.1711, 0.0046, 0.1223], ["Mo", 0.6712, 0.671, 0.0622], ["S", 0.3383, 0.3376, 0.0027], ["S", 0.3381, 0.3384, 0.1221], ["Mo", 0.8389, 0.0045, 0.0614], ["S", 0.5046, 0.6702, 0.0022], ["S", 0.5046, 0.672, 0.1218], ["Mo", 0.6719, 0.1713, 0.0616], ["S", 0.337, 0.8376, 0.0021], ["S", 0.3366, 0.8371, 0.1212], ["Mo", 0.8379, 0.5051, 0.0623], ["S", 0.5046, 0.172, 0.0028], ["S", 0.5047, 0.1706, 0.1217], ["Mo", 0.0043, 0.8378, 0.0624], ["S", 0.6712, 0.5044, 0.0027], ["S", 0.6717, 0.5053, 0.1222], ["Mo", 0.005, 0.3381, 0.0621], ["S", 0.6718, 0.0046, 0.0017], ["S", 0.6733, 0.0052, 0.1205], ["N", 0.2308, 0.1966, 0.3683], ["N", 0.0538, 0.2714, 0.7169], ["O", 0.821, 0.06, 0.6852], ["Ti", 0.1527, 0.3178, 0.3933], ["O", 0.4331, 0.7743, 0.4556], ["N", 0.4537, 0.9851, 0.3117], ["O", 0.2388, 0.9529, 0.485], ["O", 0.8512, 0.7004, 0.4923], ["Ti", 0.7992, 0.0656, 0.3373], ["O", 0.6166, 0.651, 0.6606], ["O", 0.1093, 0.4544, 0.43], ["O", 0.6047, 0.3175, 0.369], ["Ti", 0.9421, 0.242, 0.649], ["O", 0.6781, 0.0475, 0.397], ["O", 0.0668, 0.7487, 0.6738], ["Ti", 0.3842, 0.7314, 0.613], ["Sc", 0.8257, 0.7536, 0.4216], ["O", 0.208, 0.1233, 0.8], ["O", 0.7313, 0.5489, 0.5687], ["O", 0.6421, 0.3074, 0.5226], ["O", 0.4316, 0.2587, 0.7265], ["Sc", 0.4427, 0.3539, 0.3886], ["Ti", 0.0763, 0.0314, 0.3388], ["Ti", 0.8958, 0.8122, 0.5546], ["O", 0.7893, 0.4836, 0.2936], ["O", 0.7767, 0.1958, 0.6034], ["Ti", 0.583, 0.574, 0.5927], ["Ti", 0.893, 0.3971, 0.2944], ["O", 0.6604, 0.8947, 0.3128], ["O", 0.0084, 0.4866, 0.3474], ["Ti", 0.0147, 0.5628, 0.4206], ["O", 0.8432, 0.5186, 0.6585], ["Ti", 0.58, 0.6757, 0.3171], ["O", 0.0441, 0.4418, 0.6539], ["Ti", 0.4789, 0.8523, 0.2806], ["O", 0.9566, 0.9061, 0.623], ["O", 0.527, 0.3998, 0.63], ["Sc", 0.1951, 0.8041, 0.545], ["Sc", 0.8221, 0.2842, 0.5187], ["N", 0.3081, 0.0221, 0.8901], ["Ti", 0.8869, 0.1417, 0.7499], ["O", 0.4261, 0.6816, 0.3408], ["O", 0.043, 0.2062, 0.605], ["O", 0.4303, 0.6146, 0.5847], ["O", 0.1981, 0.4146, 0.335], ["Ti", 0.2568, 0.8827, 0.3274], ["O", 0.1935, 0.6518, 0.5883], ["O", 0.31, 0.9096, 0.7864], ["Sc", 0.2237, 0.2195, 0.7213], ["O", 0.0949, 0.9999, 0.715], ["N", 0.9967, 0.7377, 0.7738], ["O", 0.7581, 0.897, 0.4493], ["O", 0.6538, 0.5241, 0.4297], ["O", 0.5359, 0.6819, 0.2488], ["O", 0.1586, 0.6839, 0.4763], ["Ti", 0.5953, 0.0266, 0.5868], ["O", 0.8366, 0.7931, 0.717], ["Sc", 0.2171, 0.7773, 0.7289], ["N", 0.3034, 0.9947, 0.3887], ["Sc", 0.3994, 0.1234, 0.5297], ["Ti", 0.226, 0.6007, 0.3348], ["Ti", 0.0937, 0.1978, 0.5396], ["O", 0.5821, 0.8917, 0.6302], ["Ti", 0.2112, 0.0681, 0.4327], ["O", 0.0039, 0.7261, 0.5739], ["O", 0.5293, 0.1966, 0.8142], ["O", 0.1309, 0.9296, 0.3004], ["Ti", 0.4278, 0.1521, 0.6658], ["O", 0.4127, 0.8828, 0.562], ["Ti", 0.0039, 0.5777, 0.6153], ["O", 0.4003, 0.2355, 0.4577], ["O", 0.5359, 0.4916, 0.33], ["Sc", 0.6535, 0.2898, 0.7551], ["N", 0.2112, 0.7284, 0.3802], ["O", 0.6694, 0.0451, 0.5198], ["O", 0.2201, 0.4033, 0.5236], ["Ti", 0.9388, 0.056, 0.4518], ["Ti", 0.9787, 0.9081, 0.7648], ["O", 0.7982, 0.2324, 0.7674], ["Ti", 0.1862, 0.488, 0.7082], ["O", 0.1463, 0.5725, 0.7555], ["O", 0.7875, 0.2077, 0.3079], ["Sc", 0.6936, 0.3588, 0.6097], ["O", 0.7487, 0.7136, 0.348], ["Ti", 0.138, 0.9472, 0.6444], ["O", 0.4886, 0.0266, 0.4526], ["O", 0.1446, 0.1929, 0.4612], ["O", 0.9867, 0.9915, 0.5224], ["Ti", 0.7137, 0.4962, 0.4954], ["O", 0.2312, 0.9756, 0.5843], ["O", 0.281, 0.2146, 0.5449], ["Ti", 0.8719, 0.6449, 0.715], ["Sc", 0.5255, 0.4697, 0.7025], ["O", 0.3126, 0.6808, 0.6792], ["O", 0.6238, 0.2385, 0.6808], ["Sc", 0.2672, 0.5689, 0.4767], ["O", 0.9013, 0.6244, 0.3892], ["O", 0.9545, 0.168, 0.394], ["O", 0.3416, 0.4448, 0.4309], ["O", 0.9438, 0.1972, 0.5023], ["O", 0.9037, 0.4423, 0.5698], ["O", 0.2579, 0.1536, 0.6517], ["O", 0.3333, 0.4419, 0.7175], ["O", 0.3261, 0.9692, 0.6812], ["O", 0.5083, 0.1408, 0.5968], ["O", 0.8657, 0.452, 0.4659], ["O", 0.5242, 0.4912, 0.519], ["O", 0.7232, 0.7788, 0.5755], ["Sc", 0.758, 0.8599, 0.6513], ["N", 0.015, 0.9526, 0.4093], ["Ti", 0.6035, 0.943, 0.4584], ["O", 0.9438, 0.0539, 0.3061], ["Ti", 0.3517, 0.0649, 0.8197], ["O", 0.7072, 0.5014, 0.7441], ["Ti", 0.3555, 0.3616, 0.4961], ["Sc", 0.5358, 0.1121, 0.3769], ["O", 0.9076, 0.0132, 0.792], ["O", 0.5227, 0.9192, 0.2152], ["N", 0.2596, 0.724, 0.2784], ["O", 0.0001, 0.436, 0.237], ["Ti", 0.3055, 0.8572, 0.4371], ["Ti", 0.7217, 0.5163, 0.3527], ["H", 0.5977, 0.7174, 0.2196], ["H", 0.5251, 0.0066, 0.2092], ["H", 0.2076, 0.6992, 0.2442], ["H", 0.0463, 0.387, 0.2247], ["H", 0.1809, 0.1537, 0.8305], ["H", 0.3686, 0.0883, 0.9182], ["H", 0.2446, 0.9257, 0.905], ["H", 0.984, 0.6813, 0.8064]]}, "structure_after_r2scan": {"lattice_angstrom": [[11.0, 0.0, 0.0], [-5.5, 9.526, 0.0], [0.0, 0.0, 26.003]], "sites_fractional": [["Mo", 0.1785, 0.6799, 0.0616], ["S", 0.8462, 0.3476, 0.0014], ["S", 0.8449, 0.3462, 0.1216], ["Mo", 0.3449, 0.0132, 0.0617], ["S", 0.012, 0.6804, 0.0017], ["S", 0.0122, 0.6797, 0.122], ["Mo", 0.1792, 0.1806, 0.0622], ["S", 0.8461, 0.8464, 0.0016], ["S", 0.8453, 0.8473, 0.1218], ["Mo", 0.3458, 0.5137, 0.0618], ["S", 0.0135, 0.181, 0.0016], ["S", 0.0118, 0.1802, 0.1219], ["Mo", 0.5126, 0.8476, 0.0613], ["S", 0.1792, 0.5134, 0.0017], ["S", 0.179, 0.5136, 0.1218], ["Mo", 0.5123, 0.3471, 0.0621], ["S", 0.1778, 0.0136, 0.0023], ["S", 0.179, 0.0134, 0.1222], ["Mo", 0.679, 0.6803, 0.0617], ["S", 0.3458, 0.3468, 0.002], ["S", 0.346, 0.3475, 0.1222], ["Mo", 0.8463, 0.0139, 0.0611], ["S", 0.5123, 0.6801, 0.0016], ["S", 0.5127, 0.6817, 0.1214], ["Mo", 0.6795, 0.1804, 0.0611], ["S", 0.345, 0.8467, 0.0015], ["S", 0.3448, 0.8461, 0.1212], ["Mo", 0.8454, 0.5134, 0.0618], ["S", 0.5119, 0.1806, 0.0019], ["S", 0.5128, 0.1795, 0.1217], ["Mo", 0.0121, 0.8467, 0.0621], ["S", 0.6786, 0.5133, 0.0018], ["S", 0.6791, 0.5139, 0.122], ["Mo", 0.0122, 0.347, 0.0617], ["S", 0.6795, 0.0137, 0.0009], ["S", 0.6809, 0.0145, 0.1205], ["N", 0.2263, 0.1957, 0.3687], ["N", 0.0506, 0.2691, 0.7176], ["O", 0.8179, 0.0582, 0.6851], ["Ti", 0.1446, 0.3154, 0.3951], ["O", 0.4278, 0.7716, 0.4559], ["N", 0.4499, 0.9827, 0.3125], ["O", 0.2354, 0.9511, 0.4848], ["O", 0.8465, 0.6978, 0.492], ["Ti", 0.7967, 0.0651, 0.3387], ["O", 0.6139, 0.6497, 0.6609], ["O", 0.1055, 0.4514, 0.4322], ["O", 0.5971, 0.3153, 0.3684], ["Ti", 0.9384, 0.2375, 0.6489], ["O", 0.6713, 0.0445, 0.3973], ["O", 0.0679, 0.749, 0.6729], ["Ti", 0.3835, 0.7301, 0.6124], ["Sc", 0.8228, 0.754, 0.4217], ["O", 0.1911, 0.0902, 0.7992], ["O", 0.7291, 0.547, 0.569], ["O", 0.6385, 0.3041, 0.5228], ["O", 0.4291, 0.2574, 0.7272], ["Sc", 0.4363, 0.3545, 0.3879], ["Ti", 0.0733, 0.0301, 0.3393], ["Ti", 0.8934, 0.8093, 0.5553], ["O", 0.7885, 0.4816, 0.295], ["O", 0.7745, 0.1936, 0.6031], ["Ti", 0.581, 0.5726, 0.5927], ["Ti", 0.8926, 0.397, 0.2953], ["O", 0.658, 0.8944, 0.3131], ["O", 0.0062, 0.4849, 0.3488], ["Ti", 0.0128, 0.5628, 0.4206], ["O", 0.8434, 0.5191, 0.6586], ["Ti", 0.5807, 0.6777, 0.3167], ["O", 0.042, 0.4376, 0.653], ["Ti", 0.4765, 0.8521, 0.2806], ["O", 0.9532, 0.9007, 0.6224], ["O", 0.5263, 0.3999, 0.6307], ["Sc", 0.1932, 0.8025, 0.5447], ["Sc", 0.8196, 0.2835, 0.5185], ["N", 0.3092, 0.003, 0.8899], ["Ti", 0.8826, 0.1382, 0.7502], ["O", 0.4256, 0.6819, 0.3409], ["O", 0.0395, 0.1988, 0.6059], ["O", 0.4295, 0.6137, 0.5831], ["O", 0.1925, 0.412, 0.3364], ["Ti", 0.2519, 0.8788, 0.3271], ["O", 0.1925, 0.6488, 0.5867], ["O", 0.322, 0.9008, 0.7852], ["Sc", 0.2232, 0.2175, 0.7202], ["O", 0.0853, 0.0025, 0.7112], ["N", 0.0033, 0.7431, 0.7733], ["O", 0.755, 0.897, 0.4496], ["O", 0.6508, 0.5224, 0.4294], ["O", 0.5357, 0.6814, 0.2482], ["O", 0.1542, 0.6827, 0.4759], ["Ti", 0.5939, 0.0254, 0.587], ["O", 0.8367, 0.7906, 0.7174], ["Sc", 0.2185, 0.7733, 0.7278], ["N", 0.299, 0.9923, 0.3888], ["Sc", 0.403, 0.1223, 0.5282], ["Ti", 0.2268, 0.5987, 0.3349], ["Ti", 0.094, 0.1957, 0.5406], ["O", 0.58, 0.8894, 0.63], ["Ti", 0.2075, 0.0643, 0.4329], ["O", 0.0015, 0.7222, 0.5735], ["O", 0.5219, 0.1909, 0.8146], ["O", 0.1288, 0.9281, 0.3005], ["Ti", 0.4266, 0.1517, 0.6658], ["O", 0.4108, 0.8822, 0.5618], ["Ti", 0.0026, 0.5759, 0.6153], ["O", 0.3976, 0.2341, 0.4567], ["O", 0.5333, 0.4929, 0.33], ["Sc", 0.6489, 0.2873, 0.7558], ["N", 0.2081, 0.7254, 0.3802], ["O", 0.6672, 0.045, 0.5195], ["O", 0.2177, 0.3989, 0.525], ["Ti", 0.9353, 0.055, 0.4543], ["Ti", 0.9834, 0.913, 0.7647], ["O", 0.7909, 0.2257, 0.7679], ["Ti", 0.1805, 0.4819, 0.7077], ["O", 0.1424, 0.5695, 0.7544], ["O", 0.7851, 0.2078, 0.3093], ["Sc", 0.692, 0.358, 0.6104], ["O", 0.7479, 0.7137, 0.3477], ["Ti", 0.1376, 0.9451, 0.6443], ["O", 0.484, 0.0248, 0.4536], ["O", 0.1411, 0.1909, 0.4613], ["O", 0.9837, 0.9878, 0.5222], ["Ti", 0.7117, 0.4956, 0.4954], ["O", 0.23, 0.9734, 0.5843], ["O", 0.2799, 0.2094, 0.5442], ["Ti", 0.8723, 0.6443, 0.7159], ["Sc", 0.5246, 0.4702, 0.7031], ["O", 0.3093, 0.6782, 0.6778], ["O", 0.6229, 0.24, 0.6812], ["Sc", 0.2639, 0.566, 0.4787], ["O", 0.8986, 0.6229, 0.3895], ["O", 0.9483, 0.1667, 0.3957], ["O", 0.3372, 0.4434, 0.4322], ["O", 0.9423, 0.1956, 0.5039], ["O", 0.8987, 0.4401, 0.5701], ["O", 0.2598, 0.155, 0.6509], ["O", 0.3296, 0.4381, 0.7161], ["O", 0.3221, 0.9687, 0.6818], ["O", 0.5071, 0.1396, 0.5972], ["O", 0.8617, 0.4508, 0.4662], ["O", 0.5229, 0.4875, 0.519], ["O", 0.72, 0.776, 0.5757], ["Sc", 0.7571, 0.857, 0.6517], ["N", 0.012, 0.9514, 0.4098], ["Ti", 0.5987, 0.9406, 0.4589], ["O", 0.9415, 0.0551, 0.3072], ["Ti", 0.3497, 0.0497, 0.8194], ["O", 0.707, 0.5001, 0.7444], ["Ti", 0.3539, 0.3583, 0.4965], ["Sc", 0.5309, 0.1112, 0.3774], ["O", 0.9049, 0.0105, 0.7919], ["O", 0.5247, 0.9225, 0.2155], ["N", 0.2594, 0.7217, 0.2783], ["O", 0.0041, 0.4383, 0.2388], ["Ti", 0.3014, 0.8543, 0.4371], ["Ti", 0.7173, 0.5142, 0.3535], ["H", 0.5955, 0.7242, 0.2188], ["H", 0.5327, 0.0129, 0.2099], ["H", 0.2096, 0.699, 0.2436], ["H", 0.0463, 0.386, 0.2257], ["H", 0.1654, 0.122, 0.8298], ["H", 0.3741, 0.0658, 0.918], ["H", 0.2514, 0.9042, 0.9037], ["H", 0.9961, 0.69, 0.8063]]}, "definitions": "The barrier for holes is the channel's valence edge less the insulator's, and that for electrons is the insulator's conduction edge less the channel's. By our own rule, the glass's valence edge passes over one filled level for every 20 anions, which in oxides usually puts it 0.2 to 0.7 eV under the highest, and with nitrogen can put it further. Its conduction edge passes over up to as many empty levels that are spread over fewer than ten atoms.", "run_times": ["r²SCAN and HSE06 on the channel in our DFT code, 2 runs (3 to 12 atoms): 8 to 30 s each on 16 vCPUs (AMD EPYC, Intel Xeon).", "melt, quench and vibrations of the glass with PET-MAD, 6 runs (102 atoms): 2,116 to 2,300 s each on 4 vCPUs (AMD EPYC).", "r²SCAN relaxation of the glass in our DFT code, 6 runs (102 atoms): 143 to 603 s each on 16 vCPUs (AMD EPYC, Intel Xeon).", "levels of the glass in our DFT code, once with HSE06 and twice with dielectric-dependent PBE0, 6 runs (102 atoms): 251 to 407 s each on 16 vCPUs (AMD EPYC, Intel Xeon).", "melt and quench of the film with PET-MAD, 16 runs (130 atoms): 1,699 to 2,487 s each on 4 vCPUs (AMD EPYC).", "relaxation of the sheet on the film with PET-MAD and D3, 16 runs (166 atoms): 475 to 849 s each on 4 vCPUs (AMD EPYC).", "r²SCAN+rVV10 relaxation of the stack in our DFT code, 16 runs (166 atoms): 68 to 219 s each on 16 vCPUs (AMD EPYC, Intel Xeon)."]}